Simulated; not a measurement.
{"formula": "SrIn2P2", "space_group": "P6_3/mmc", "property": "Raman spectrum", "method": {"name": "harmonic modes at Γ, from force constants by displacements in r²SCAN+rVV10, and Born charges and Raman tensors by perturbation theory in r²SCAN, with Placzek's formula for a powder's areas at 532 nm and 300 K, off resonance", "program": "The DFT code, with our own scripts for the modes, their symmetries and their areas", "known_error": "In our tests on 40 insulators, half of 110 measured Raman lines were met within 1.4%, and nine in ten within 7%; the line of largest area was the one that is measured strongest in 8 of 10 crystals (whose spectra we took from memory), and no efficiency was set against a measured one."}, "notes": ["Strongest means of largest area. Widths aren't calculated, and a narrow line may stand taller.", "Only a few kinds of bond are examined in naming a mode's motion, so it may also stretch others."], "caution": "Some of these results are doubtful; see the notes after them.", "values": {"lines_allowed_by_symmetry": 6, "strongest_line_cm-1": 166, "strongest_line_percent_of_area": 61, "strongest_line_efficiency_1e-9_per_cm_per_sr": 2400, "total_efficiency_1e-9_per_cm_per_sr": 4000, "lines": [{"frequency_cm-1": 56, "symmetry": "E2g", "area_percent_of_strongest": 1, "kinetic_energy_and_motion": "In 87%"}, {"frequency_cm-1": 63, "symmetry": "E1g", "area_percent_of_strongest": 20, "kinetic_energy_and_motion": "In 89%"}, {"frequency_cm-1": 166, "symmetry": "A1g", "area_percent_of_strongest": 100, "kinetic_energy_and_motion": "In 79%, P 21%"}, {"frequency_cm-1": 265, "symmetry": "E1g", "area_percent_of_strongest": 4, "kinetic_energy_and_motion": "P 89%; stretches In–P"}, {"frequency_cm-1": 266, "symmetry": "E2g", "area_percent_of_strongest": 1, "kinetic_energy_and_motion": "P 87%; stretches In–P"}, {"frequency_cm-1": 282, "symmetry": "A1g", "area_percent_of_strongest": 38, "kinetic_energy_and_motion": "P 79%, In 21%; stretches In–P"}], "optical_modes_by_where_symmetry_allows_them": {"Raman": "2A1g + 2E1g + 2E2g", "infrared": "2A2u + 2E1u", "neither Raman nor infrared": "2B1g + 3B2u + 3E2u"}, "mean_electronic_permittivity": 9.95}, "structure": {"cell": {"a": 4.105, "c": 17.855}, "sites": [["Sr", "2a", 0, 0, 0], ["In", "4f", "1/3", "2/3", 0.1722], ["P", "4f", "1/3", "2/3", 0.6087]], "relaxed_in": "r²SCAN+rVV10", "starting_structure": "a measured one from the Crystallography Open Database"}, "ground_state": {"method": "r²SCAN+rVV10", "program": "dft", "energy_above_hull_meV_per_atom": 0, "magnetic_order": "none"}, "notes_on_the_results": {"notes": ["In the vibration at 166 cm⁻¹, with the largest move of an atom taken as 0.1 Å, the first-order changes of length include +0.20 Å for In–In (2.78 Å long) and −0.06 Å for Sr–P (3.06 Å long).", "With a least direct gap of only 0.79 eV in r²SCAN+rVV10, the Raman strengths are rough, and in our test a gap of 1.2 eV gave ZnO the wrong strongest line. They grow fast as a gap narrows, so any error in the gap shows in them, and a laser of 2.33 eV that is near the real gap, or above it, gives other strengths, by resonance.", "A separate calculation of its harmonic spectrum, by frozen waves, found no imaginary mode at its own wavevectors.", "The remaining notes are on the crystal's structure and ground state.", "Learned potentials relaxed some other structures of this formula and put them higher, and DFT didn't calculate them, so one may still be lower.", "At its size, the gap in r²SCAN+rVV10 is typically 20 to 40% too narrow, by our tests, and can be under half the real one."]}, "run_times": {"this_property": ["r²SCAN+rVV10 finite-difference Γ-point phonons with their ground state (10 atoms, 243 k-points): 5 s on one H100 GPU.", "r²SCAN DFPT permittivity and Born charges with their ground state (10 atoms, 243 k-points, further k-points of its own for the field's response): 42 s on 16 vCPUs (AMD EPYC).", "r²SCAN DFPT Raman tensors and χ⁽²⁾ with their ground state (10 atoms, 72 k-points, 432-point k-mesh for the density and further k-points of its own for the field's response): 4.2 min on 16 vCPUs (AMD EPYC).", "Together these used 78 vCPU-minutes and 5 s of an H100."]}}